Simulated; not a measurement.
{"formula": "Ce2UNpN6", "space_group": "P2_1/c", "property": "electric field gradients and quadrupole couplings", "method": {"name": "r²SCAN", "program": "dft", "known_error": "In our tests on 74 crystals, none a known magnet or with a U, 83 quadrupole couplings lay typically 10% from the measured ones, but small ones can be far off, and in four salts with nearly degenerate d orbitals Fe's Mössbauer splittings were mostly 1.6 to 3 times too large."}, "notes": ["The gradients are for atoms at rest. Vzz is the tensor's principal value of largest size. A coupling is the size of eQVzz/h, for the isotope's tabulated quadrupole moment Q (Stone, IAEA, INDC(NDS)-0833, 2021). A site's number counts its element's sites in the structure's order.", "Spin–orbit coupling is left out, which can move the gradients at and beside Ce, U and Np. In our tests it moved some heavy elements' by next to nothing, and Bi's in Bi₂Se₃ by over half.", "The gradients are those of the magnetic state, whose order, uneven filling of the orbitals or slight distortion can give a site a gradient or an asymmetry that the structure's symmetry forbids. Where it makes a site's atoms differ, the largest is given. An NQR line leaves out the hyperfine field of that order, which would split it.", "The remaining notes are on the crystal's structure and ground state.", "r²SCAN leaves the 4f electron of trivalent Ce at the Fermi level, which can make an insulator a metal. A partly filled 4f shell has several states in r²SCAN, and a calculation can end in one that is up to 0.1 eV per atom above the lowest.", "A partly filled 5f shell has several states in r²SCAN, and a calculation can end in one that is up to 0.1 eV per atom above the lowest, with another gap and another ranking of the magnetic orders. In our tests, r²SCAN's volumes for metals with moments on uranium, plutonium or americium ran from 6% too small to 15% too large. In our tests against measurement, r²SCAN bound U₂N₃ too strongly, by 0.12 to 0.15 eV per atom, though it had UN's formation energy right.", "The ground state's moments on neptunium are the spins alone, without the orbital moments that spin–orbit coupling brings. The real moments on neptunium, and their order, may be quite different, and in many such metals they vanish.", "DFT can miss strong correlation in the 5f bands of uranium and neptunium, so the real states at the Fermi level may be quite different.", "r²SCAN can give a metal moments that are too large, or that the real one lacks, and can choose the wrong order."], "caution": "The crystal's structure or ground state is in some doubt; see the notes after the results.", "structure": {"cell": {"a": 5.851, "b": 5.992, "c": 10.219, "beta": 124.9}, "sites": [["Ce", "4e", 0.2606, 0.0472, 0.75], ["U", "2a", 0, 0, 0], ["Np", "2d", 0.5, 0, 0.5], ["N", "4e", 0.1451, 0.0349, 0.2514], ["N", "4e", 0.2695, 0.6942, 0.0545], ["N", "4e", 0.3424, 0.1949, 0.055]], "relaxed_in": "r²SCAN", "starting_structure": "a calculated one from the Alexandria database"}, "values": {"sites": {"Ce": {"Vzz_1e21_V_per_m2": null}, "U": {"Vzz_1e21_V_per_m2": null}, "Np": {"Vzz_1e21_V_per_m2": null}, "N1": {"Vzz_1e21_V_per_m2": 1.14, "asymmetry": 0.34, "Vzz_axis": "at 76° to its shortest bond (to Np)", "isotope": "14N", "quadrupole_coupling_size_MHz": 0.566, "highest_NQR_line_MHz": 0.472}, "N2": {"Vzz_1e21_V_per_m2": 1.02, "asymmetry": 0.44, "Vzz_axis": "at 89° to its shortest bond (to Np)", "isotope": "14N", "quadrupole_coupling_size_MHz": 0.506, "highest_NQR_line_MHz": 0.435}, "N3": {"Vzz_1e21_V_per_m2": 1.19, "asymmetry": 0.71, "Vzz_axis": "at 88° to its shortest bond (to U)", "isotope": "14N", "quadrupole_coupling_size_MHz": 0.588, "highest_NQR_line_MHz": 0.545}}}, "ground_state": {"method": "r²SCAN", "program": "dft", "energy_above_hull_meV_per_atom": 10, "magnetic_order": "ferromagnetic"}, "notes_on_the_results": {"notes": ["In 10²¹ V/m², Vzz comes out as −12.1 (asymmetry 0.17) at Ce, +18.2 (asymmetry 0.47) at U and +18.2 (asymmetry 0.68) at Np. That isn't given as a value, since the f shell may be partly filled, and this calculation can't be relied on for which of its orbitals are filled.", "By Löwdin's projections, N1's p orbital along the axis of Vzz holds 1.33 electrons, and the two across it 1.31 each on average; N2's p orbital along the axis of Vzz holds 1.33 electrons, and the two across it 1.31 each on average; N3's p orbital along the axis of Vzz holds 1.32 electrons, and the two across it 1.31 each on average. These counts move charge from anions to cations, so they compare only between sites with like neighbours, and to about 0.03 electron. In our tests an imbalance of under 0.2 electron followed the gradient poorly.", "The remaining notes are on the crystal's structure and ground state.", "Spin–orbit coupling takes the ground state's density of states at the Fermi level from 0.26 to 0.51 per eV per atom. So large a change may come from a sharp peak, and is then unreliable."]}, "run_times": {"this_property": ["r²SCAN single point with electric field gradients, 2 runs (20 atoms, spin-polarised): 2.8 min (294 k-points) and 5.5 min (640 k-points) on 16 vCPUs (Intel Xeon).", "r²SCAN single point (20 atoms, 360 k-points, spin-polarised): 2.1 min on 16 vCPUs (AMD EPYC).", "Together these used 2.8 vCPU-hours."]}}